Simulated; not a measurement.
{"material": "ZrSSe (S–Zr–Se from the bottom) on ZrSSe (Se–Zr–S from the bottom), parallel", "series": ["One layer on ZrSSe (Se–Zr–S from the bottom), parallel, on a common lattice: the upper layer changes", "ZrSSe (S–Zr–Se from the bottom) on one layer, parallel, on a common lattice: the lower layer changes", "Bilayers of one compound, octahedral (T), with a centre of inversion: the compound changes"], "method": "Plane-wave PAW DFT in VASP, with static nuclei and a dipole correction, for a free-standing stack. It's relaxed in r²SCAN+rVV10 at 380 eV and 12×12 k-points, and again in each of rev-vdW-DF2, optB86b-vdW and LDA, on that method's own lattice. The lattice is the lone layer's. HSE06-D3(BJ) gives single points on the r²SCAN+rVV10 structures, at 350 eV and 9×9 k-points. Levels are generalised Kohn–Sham ones, on the mesh and the lines of symmetry, or for HSE06 on its mesh and at the main method's edges and valleys. Spin–orbit coupling is left out unless it's named, and starts with spin were tried in r²SCAN+rVV10. Each layer's type of structure is assumed, and it may never have been made in that form. The whole upper layer is shifted along the cell's long diagonal, and at each shift only its mean place in the plane is held. Each stacking keeps its symmetry, which in the hollows is threefold. Barriers and stresses are read from a Fourier series through those energies and slopes. Real bilayers switch by moving their walls, so the barrier gives no coercive field. The FFT grids are set by hand, so that compared runs share them, and VASP warns wherever one is under its accurate size.", "definitions": "In the eclipsed stacking the facing anions lie over each other, and the hollow ones are a third and two thirds of the cell's long diagonal from it. A stacking's letters are its planes' sites from the bottom, with capitals for the anions and a space between layers. Two layers are parallel if the sites run the same way from the first plane of each to its second. The binding energy is against the layers alone on the same lattice, per area of one interface, and a spacing is between the facing planes of atoms.", "known_errors": ["Against measurements, r²SCAN+rVV10's mean absolute error, as a share of their mean, is 16% for the steps of BN's and four dichalcogenides' parallel stacks of 2 to 6 layers (chiefly Wang et al., arXiv:2108.07659, and Cao et al., arXiv:2407.20303; 14 values, mostly too low; 18% in changes between like cases, with 13 of 16 the right way; mark met); 2.8% for a BN bilayer's steps up to 1.7 GPa (arXiv:2609.30491; 5 values, mostly too high; 13% in changes between like cases, with 10 of 10 the right way; mark met); 6% for the splittings at K between the layers of WSe₂ (2 values; 36% in changes between like cases, with 1 of 1 the right way; mark met); 7% for bilayers' shear modes (10 values, mostly too low; 29% in changes between like cases, with 4 of 4 the right way; mark met); 6% for their breathing modes (7 values, mostly too low; 48% in changes between like cases, with 5 of 5 the right way; mark met); 51% for a shear wall's width in WS₂ (Weston et al., arXiv:1911.12664, who don't define it; 1 value, too high; mark missed); 0.3% for hexagonal layers' lattice constants, against their bulk crystals' (11 values, mostly too high; 2.2% in changes between like cases, with 53 of 53 the right way; mark met); 1.6% for the distances between layers' middles, against their bulk crystals' (13 values, mostly too high; 3.4% in changes between like cases, with 67 of 67 the right way; mark met). The marks are our own, and were set beforehand.", "Barriers and binding energies weren't checked against measurements. In an early sample of these bilayers, the bridge's energy differs from the RPA's by 6% (40 cases, and 30% at worst) in r²SCAN+rVV10, and by 77% (40 cases, mostly above, and 124% at worst) in HSE06-D3(BJ). Neither the RPA nor HSE06-D3(BJ) has its own spacings, on which that energy depends steeply.", "The LDA has no long-range dispersion. Its binding energies in an early sample of bilayers differ from r²SCAN+rVV10's by 34% (144 cases, mostly below, and 50% at worst).", "In an early sample, Quantum ESPRESSO differs from VASP by 7% (47 cases, mostly below, and at worst −9.9 against +1.9 mV) in the step, and 11% (56 cases, mostly below, and 18% at worst) in the bridge's energy. Each such percentage is the sum of the differences' sizes over the sum of the values'. A later case can differ by more than the sample's worst.", "A Janus layer's own step differs between the codes through Quantum ESPRESSO's potentials, which were made for PBE. In one MoSSe layer its step is 11% under VASP's with PseudoDojo's and 5% over with SG15's, while harder potentials move VASP's by under 2%.", "Band edges and gaps weren't checked against measurements. These methods' gaps, HSE06's included, are usually under a free layer's quasiparticle gap."], "layers_from_the_bottom": [{"layer": "ZrSSe (Se–Zr–S from the bottom)", "structure": "octahedral (T)", "r²SCAN+rVV10": {"own_lattice_constant_A": 3.733, "strain_percent": 0.0, "size_of_its_own_step_V": 0.072}}, {"layer": "ZrSSe (S–Zr–Se from the bottom)", "structure": "octahedral (T)", "r²SCAN+rVV10": {"own_lattice_constant_A": 3.733, "strain_percent": 0.0, "size_of_its_own_step_V": 0.072}}], "symmetry": "The pair has a centre of inversion at every shift, so no stacking has a dipole, and it isn't a sliding ferroelectric.", "lattice_constant_A": {"r²SCAN+rVV10": 3.733, "rev-vdW-DF2": 3.713, "optB86b-vdW": 3.708, "LDA": 3.657}, "binding_energy_in_the_lower_hollow_meV_per_A2": {"r²SCAN+rVV10": 16.78, "LDA": 12.28}, "stackings": {"first hollow": {"sites": "AcB CbA", "spacing_A": {"r²SCAN+rVV10": 3.129, "rev-vdW-DF2": 3.064, "optB86b-vdW": 3.07, "LDA": 2.96}, "upward_force_left_on_the_upper_layer_eV_per_A_per_cell": {"HSE06-D3(BJ)": -0.111}, "shear_mode_of_rigid_layers_per_cm": {"r²SCAN+rVV10": 11.5, "rev-vdW-DF2": 10.3, "optB86b-vdW": 10.4, "LDA": 7.2}, "breathing_mode_of_rigid_layers_per_cm": {"r²SCAN+rVV10": 32.9, "rev-vdW-DF2": 33.6, "optB86b-vdW": 33.4, "LDA": 33.7}, "gap_eV": {"r²SCAN+rVV10": 0.885, "rev-vdW-DF2": 0.452, "optB86b-vdW": 0.45, "LDA": 0.247, "HSE06": 1.284}, "valence_and_conduction_edges_against_the_vacuum_above_eV": {"r²SCAN+rVV10": [-6.244, -5.359], "rev-vdW-DF2": [-5.991, -5.539], "optB86b-vdW": [-5.945, -5.496], "LDA": [-5.912, -5.665], "HSE06": [-6.464, -5.18]}, "their_places": {"r²SCAN+rVV10": ["Γ, with 50% and 50% on the layers from the bottom", "M, with 50% and 50% on the layers from the bottom"], "rev-vdW-DF2 with spin–orbit coupling": ["Γ, with 50% and 50% on the layers from the bottom", "M, with 50% and 50% on the layers from the bottom"], "HSE06": ["Γ, with 50% and 50% on the layers from the bottom", "M, with 50% and 50% on the layers from the bottom"]}}, "second hollow": {"sites": "AcB AcB", "energy_over_the_first_hollow_meV_per_cell": {"r²SCAN+rVV10": -20.9, "optB86b-vdW": -26.93, "LDA": -37.79, "HSE06-D3(BJ)": -31.49}, "spacing_A": {"r²SCAN+rVV10": 3.008, "rev-vdW-DF2": 2.923, "optB86b-vdW": 2.93, "LDA": 2.782}, "upward_force_left_on_the_upper_layer_eV_per_A_per_cell": {"HSE06-D3(BJ)": -0.118}, "shear_mode_of_rigid_layers_per_cm": {"r²SCAN+rVV10": 17.4, "rev-vdW-DF2": 18.0, "optB86b-vdW": 17.9, "LDA": 18.6}, "breathing_mode_of_rigid_layers_per_cm": {"r²SCAN+rVV10": 35.3, "rev-vdW-DF2": 36.9, "optB86b-vdW": 36.5, "LDA": 40.1}, "gap_eV": {"r²SCAN+rVV10": 0.989, "rev-vdW-DF2": 0.557, "rev-vdW-DF2 with spin–orbit coupling": 0.443, "optB86b-vdW": 0.551, "LDA": 0.376, "HSE06": 1.398}, "valence_and_conduction_edges_against_the_vacuum_above_eV": {"r²SCAN+rVV10": [-6.245, -5.256], "rev-vdW-DF2": [-5.991, -5.434], "rev-vdW-DF2 with spin–orbit coupling": [-5.872, -5.429], "optB86b-vdW": [-5.946, -5.395], "LDA": [-5.912, -5.536], "HSE06": [-6.465, -5.067]}, "their_places": {"r²SCAN+rVV10": ["Γ, with 50% and 50% on the layers from the bottom", "M, with 50% and 50% on the layers from the bottom"], "rev-vdW-DF2 with spin–orbit coupling": ["Γ, with 50% and 50% on the layers from the bottom", "M, with 50% and 50% on the layers from the bottom"], "HSE06": ["Γ, with 50% and 50% on the layers from the bottom", "M, with 50% and 50% on the layers from the bottom"]}}, "bridge": {"sites": "midway between the hollows", "energy_over_the_first_hollow_meV_per_cell": {"r²SCAN+rVV10": 2.27, "LDA": -7.47, "HSE06-D3(BJ)": 4.12}, "spacing_A": {"r²SCAN+rVV10": 3.148, "LDA": 2.947}, "upward_force_left_on_the_upper_layer_eV_per_A_per_cell": {"HSE06-D3(BJ)": -0.109}}, "eclipsed": {"sites": "AcB BaC", "energy_over_the_first_hollow_meV_per_cell": {"r²SCAN+rVV10": 53.2, "optB86b-vdW": 48.37, "LDA": 26.96, "HSE06-D3(BJ)": 86.98}, "spacing_A": {"r²SCAN+rVV10": 3.564, "rev-vdW-DF2": 3.446, "optB86b-vdW": 3.451, "LDA": 3.299}, "upward_force_left_on_the_upper_layer_eV_per_A_per_cell": {"HSE06-D3(BJ)": -0.097}}}, "sliding_between_the_hollows": {"methods_agree_on_the_lower_hollow": "yes", "barrier_from_the_lower_hollow_meV_per_cell": {"r²SCAN+rVV10": 25.17, "LDA": 38.23}, "barrier_from_the_lower_hollow_meV_per_A2": {"r²SCAN+rVV10": 2.086, "LDA": 3.3}, "barrier_from_the_higher_hollow_meV_per_cell": {"r²SCAN+rVV10": 4.27, "LDA": 0.43}, "largest_shear_stress_out_of_the_lower_hollow_MPa": {"r²SCAN+rVV10": 394.0, "optB86b-vdW": 445.0, "LDA": 525.0}}, "r²SCAN+rVV10_along_the_long_diagonal": {"shift_from_the_eclipsed_stacking_A": [0.0, 1.078, 2.155, 2.694, 3.233, 3.772, 4.311, 5.388], "energy_meV_per_cell": [53.2, 29.77, 0.0, 3.49, 2.27, -10.11, -20.9, 26.11], "spacing_A": [3.564, 3.36, 3.129, 3.153, 3.148, 3.077, 3.008, 3.324]}, "r²SCAN+rVV10_structure_in_the_second_hollow": {"cell_A": [[3.2329, -1.8665, 0.0], [3.2329, 1.8665, 0.0], [0.0, 0.0, 24.0]], "fractional_positions": {"Se": "0.6667 0.6667 0.3120; 0.0000 0.0000 0.6880", "Zr": "0.3333 0.3333 0.3795; 0.3333 0.3333 0.6205", "S": "0.0000 0.0000 0.4373; 0.6667 0.6667 0.5627"}}, "run_times": ["r²SCAN+rVV10 relaxation in VASP, 6 runs (3 to 6 atoms): 83 to 326 s each on 8 vCPUs (AMD EPYC, Intel Xeon).", "r²SCAN+rVV10 relaxation in VASP, 6 runs (6 atoms): 279 to 458 s each on 16 vCPUs (AMD EPYC, Intel Xeon).", "r²SCAN+rVV10 single point and bands in VASP, 2 runs (6 atoms): 108 to 109 s each on 16 vCPUs (AMD EPYC, Intel Xeon).", "r²SCAN+rVV10 single points in VASP, 2 runs (6 atoms): 434 to 653 s each on 8 vCPUs (AMD EPYC, Intel Xeon).", "rev-vdW-DF2 relaxation in VASP, 10 runs (3 to 6 atoms): 39 to 295 s each on 8 vCPUs (AMD EPYC, Intel Xeon).", "rev-vdW-DF2 single point and bands in VASP, 2 runs (6 atoms): 84 to 146 s each on 8 vCPUs (AMD EPYC, Intel Xeon).", "rev-vdW-DF2 single point and bands with spin–orbit coupling in VASP, 2 runs (6 atoms): 201 to 305 s each on 16 vCPUs (AMD EPYC, Intel Xeon).", "rev-vdW-DF2 single points in VASP, 2 runs (6 atoms): 216 to 252 s each on 8 vCPUs (AMD EPYC).", "optB86b-vdW relaxation in VASP, 10 runs (3 to 6 atoms): 27 to 338 s each on 8 vCPUs (AMD EPYC, Intel Xeon).", "optB86b-vdW single point and bands in VASP, 2 runs (6 atoms): 102 to 110 s each on 8 vCPUs (AMD EPYC).", "optB86b-vdW single points in VASP, 2 runs (6 atoms): 199 to 272 s each on 8 vCPUs (AMD EPYC).", "LDA relaxation in VASP, 10 runs (3 to 6 atoms): 19 to 572 s each on 8 vCPUs (AMD EPYC, Intel Xeon).", "LDA single point and bands in VASP, 2 runs (6 atoms): 60 to 117 s each on 8 vCPUs (AMD EPYC).", "LDA single points in VASP, 2 runs (6 atoms): 196 to 341 s each on 8 vCPUs (AMD EPYC).", "HSE06-D3(BJ) single point in VASP, 4 runs (6 atoms): 645 to 1,142 s each on 32 vCPUs (AMD EPYC, Intel Xeon).", "r²SCAN+rVV10 single points with spin in VASP, 2 runs (6 atoms): 377 to 778 s each on 8 vCPUs (AMD EPYC).", "r²SCAN+rVV10 single points of the layers, together and alone, in VASP, 2 runs (6 atoms): 183 to 278 s each on 8 vCPUs (AMD EPYC)."]}